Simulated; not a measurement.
{"formula": "Er3CuGeS7", "space_group": "P6_3", "property": "lattice thermal conductivity", "of": {"temperature_K": 300}, "method": {"name": "the phonons' Boltzmann equation with three-phonon, four-phonon and isotope scattering, and wave-like tunnelling between branches, on forces from r²SCAN", "program": "Our DFT code, phono3py 4.13 and FourPhonon 1.3, with our own scripts for the force constants", "known_error": "In our test of r²SCAN near 300 K on 44 crystals that are bonded in three dimensions, it lay typically 13% above single crystals' measured values and 50% above polycrystals', and one in ten was off by a factor of 2."}, "notes": ["The crystal is taken as perfectly ordered, and any mixing of its elements on one kind of site, as in a solid solution, would usually lower the conductivity, and greatly if their masses differ widely.", "The conductivity is a mean over directions, for the perfect lattice as it is at 0 K, whether or not that survives to this temperature.", "The force constants were fitted to the forces in 58 randomly displaced supercells, with Born charges found by perturbation theory in our DFT code with r²SCAN.", "The strongest bonds set the cubic forces' share, which says little of a loosely held atom.", "The carriers' medians are weighted by the heat that each mode carries, and that of the free path needn't be the product of the other two. These medians follow whichever modes still carry the heat, so more scattering can raise them.", "Branches are counted from the lowest at each wavevector.", "The phonons' mesh has 225 wavevectors, and a listed mode's share of the heat is that of all its equivalent wavevectors together. The modes nearest Γ also stand for the longer waves that the mesh misses, so their shares, and those of the lowest frequencies, depend on the mesh.", "Tunnelling between branches is in the conductivity, and is left out of the shares of the heat and of the medians.", "The 4f levels of Er, which scatter phonons and hold heat in a real crystal, are left out.", "Wavevectors q are in the reciprocal axes of the conventional cell.", "Our tests of these vibrations against measurement had no crystal with a partly filled 4f shell in the core.", "The remaining notes are on the crystal's structure and ground state.", "Er is calculated as trivalent, with its 4f electrons held in the core, so their moment and levels are left out. Its PAW file is pslibrary's, regenerated with an added f projector that was set by agreement with VASP.", "r²SCAN puts Cu's and Ag's filled d levels too high, so such a compound's gap is typically 0.6 to 1.1 eV too narrow, and can close."], "values": {"conductivity_W_per_m_K": 1.8, "conductivity_by_axis_W_per_m_K": {"a": 1.8, "b": 1.8, "c": 2.0}, "isotopically_pure_conductivity_W_per_m_K": 1.9, "conductivity_in_100_nm_grains_W_per_m_K": 1.3, "conductivity_by_axis_within_one_100_nm_grain_W_per_m_K": {"a": 1.2, "b": 1.2, "c": 1.5}, "frequency_below_which_heat_is_carried_in_100_nm_grains_cm-1": {"50%": 43, "90%": 93}, "percent_of_heat_by_the_lowest_three_branches_in_100_nm_grains": 63, "lattice_thermal_diffusivity_mm2_per_s": 0.98, "isochoric_heat_capacity_MJ_per_m3_K": 1.88, "heat_carriers": {"median_free_path_nm": 37, "median_speed_km_per_s": 2.2, "median_lifetime_ps": 14, "percent_of_heat_capacity_that_carries_half_the_heat": 0.49}, "frequency_below_which_heat_is_carried_cm-1": {"50%": 36, "90%": 74}, "percent_of_heat_by_frequency_cm-1": {"0 to 40": 57, "40 to 60": 23, "60 to 80": 11, "80 to 100": 3, "100 to 120": 2, "over 120": 4}, "percent_of_heat_by_branch": {"1": 25, "2": 23, "3": 25, "4": 5, "5": 4, "6": 3, "7 to 72": 15}, "modes_that_carry_the_most_heat": [{"branch": 3, "at": "q = (1/5, 0, 0)", "equivalent_wavevectors": 6, "frequency_cm-1": 36, "speed_km_per_s": 4.1, "lifetime_ps": 24, "percent_of_heat": 10.8}, {"branch": 3, "at": "q = (1/5, 0, 1/9)", "equivalent_wavevectors": 12, "frequency_cm-1": 45, "speed_km_per_s": 3.7, "lifetime_ps": 13, "percent_of_heat": 7.7}, {"branch": 1, "at": "q = (1/5, 0, 0)", "equivalent_wavevectors": 6, "frequency_cm-1": 21, "speed_km_per_s": 2.6, "lifetime_ps": 33, "percent_of_heat": 5.9}, {"branch": 2, "at": "q = (1/5, 0, 0)", "equivalent_wavevectors": 6, "frequency_cm-1": 21, "speed_km_per_s": 2.5, "lifetime_ps": 32, "percent_of_heat": 5.6}, {"branch": 2, "at": "q = (1/5, 0, 1/9)", "equivalent_wavevectors": 12, "frequency_cm-1": 27, "speed_km_per_s": 2.4, "lifetime_ps": 22, "percent_of_heat": 5.6}, {"branch": 1, "at": "q = (1/5, 0, 1/9)", "equivalent_wavevectors": 12, "frequency_cm-1": 20, "speed_km_per_s": 1.9, "lifetime_ps": 32, "percent_of_heat": 5.0}, {"branch": 3, "at": "q = (0, 0, 1/9)", "equivalent_wavevectors": 2, "frequency_cm-1": 23, "speed_km_per_s": 3.5, "lifetime_ps": 45, "percent_of_heat": 4.1}, {"branch": 1, "at": "q = (1/5, 0, 2/9)", "equivalent_wavevectors": 12, "frequency_cm-1": 30, "speed_km_per_s": 2.0, "lifetime_ps": 18, "percent_of_heat": 2.6}], "heat_capacity_weighted_anharmonic_linewidth_percent_of_frequency": 2.2, "cubic_forces_at_classical_thermal_displacements_percent_of_harmonic": 17, "four_phonon_percent_of_heat_carrying_phonons_scattering": 8, "tunnelling_percent_of_conductivity": 10}, "structure": {"cell": {"a": 9.706, "c": 5.886}, "sites": [["Er", "6c", 0.1407, 0.3593, 0], ["Cu", "2a", 0, 0, 0.086], ["Ge", "2b", "1/3", "2/3", 0.4199], ["S", "2b", "1/3", "2/3", 0.7938], ["S", "6c", 0.0961, 0.5735, 0.2586], ["S", "6c", 0.1068, 0.2609, 0.5589]], "relaxed_in": "r²SCAN", "starting_structure": "a calculated one from the Materials Project"}, "ground_state": {"method": "r²SCAN", "program": "our DFT code", "energy_above_hull_meV_per_atom": 0, "magnetic_order_without_4f_moments": "none"}, "notes_on_the_results": {"notes": ["The conductivity would be 9% higher without four-phonon scattering, and unchanged in the relaxation-time approximation.", "Our own correction for the longest sound waves, which phono3py's mesh samples poorly, gives 18% of the conductivity.", "The grains' walls are taken to scatter every phonon. The conductivity in grains includes 0.19 W/(m K) of tunnelling, which was calculated again with the walls' scattering added to the modes' widths. The values by axis within one grain include tunnelling.", "Tunnelling isn't calculated again for the mean values without four-phonon scattering and with one isotope of each element, but is held at 0.19 W/(m K).", "By the fitted force constants, the lowest optical mode at Γ is 44 cm⁻¹, moving the atoms mostly perpendicular to c, with 87% of its kinetic energy on Er and 12% on S; and the lowest mode of the waves that double the cell, at M, is 43 cm⁻¹, moving the atoms mostly perpendicular to c, with 74% of its kinetic energy on Er and 17% on S. A mode can be low because its atoms are heavy, so these shares needn't show which atom is held most loosely.", "A separate calculation of its harmonic spectrum, by frozen waves, found no imaginary mode at its own wavevectors."]}, "run_times": {"this_property": ["Drawing of randomly displaced supercells: 2 s on 4 vCPUs (AMD EPYC).", "Our DFT code, r²SCAN single point, 62 runs: from 13 s (72 atoms, 3 k-points) to 1.8 min (120 atoms, 2×2×2 k-mesh) on 16 vCPUs, summing to 33 min.", "Our DFT code, r²SCAN DFPT permittivity and Born charges with their ground state (24 atoms, 45 k-points, 288-point k-mesh for the field's response in a reduced basis): 8.0 min on 16 vCPUs (AMD EPYC).", "phono3py and FourPhonon, phonon Boltzmann transport with three-phonon scattering and randomly sampled four-phonon processes, after a fit of force constants to given forces (24 atoms, 225 three-phonon q-points): 3.4 min on 16 vCPUs (AMD EPYC).", "Together these used 12 vCPU-hours."]}}